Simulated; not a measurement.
{"formula": "AgIn3Sb2Te2", "space_group": "P-4m2", "property": "effective masses", "method": {"name": "HSE06 with spin–orbit coupling and without phonons, as the bare bands' conductivity masses, averaged over each edge's carriers at 300 K", "program": "dft"}, "notes": ["The remaining notes are on the crystal's structure and ground state.", "r²SCAN+rVV10 puts Cu's and Ag's filled d levels too high, so such a compound's gap is typically 0.6 to 1.1 eV too narrow, and can close."], "caution": "Some of these results are doubtful; see the notes after them.", "values": {"electron_mass_mₑ": 0.04, "electron_mass_in_the_lightest_direction_mₑ": 0.039, "electron_mass_in_the_heaviest_direction_mₑ": 0.042, "electron_density_of_states_mass_mₑ": 0.033, "effective_density_of_conduction_states_at_300_K_per_cm3": 1.5e+17, "hole_mass_mₑ": 0.41, "hole_mass_in_the_lightest_direction_mₑ": 0.4, "hole_mass_in_the_heaviest_direction_mₑ": 0.43, "hole_density_of_states_mass_mₑ": 0.33, "effective_density_of_valence_states_at_300_K_per_cm3": 4.8e+18}, "structure": {"cell": {"a": 4.579, "c": 13.01}, "sites": [["Ag", "1a", 0, 0, 0], ["In", "1d", 0, 0, 0.5], ["In", "2f", 0.5, 0.5, 0.2485], ["Sb", "2g", 0, 0.5, 0.374], ["Te", "2g", 0, 0.5, 0.8799]], "relaxed_in": "r²SCAN+rVV10", "starting_structure": "a calculated one, made by putting other elements into a structure from the Materials Project or the Crystallography Open Database and relaxing it with the learned potential PET-OMat"}, "ground_state": {"method": "r²SCAN+rVV10", "program": "dft", "energy_above_hull_meV_per_atom": 12, "magnetic_order": "none"}, "notes_on_the_results": {"notes": ["Electrons at 300 K, from the DFT code's levels in HSE06, with spin–orbit coupling. The sums are on a k-mesh of 225,792 points, which is filled where there are carriers. HSE06's levels were found at 45 distinct points, and give a gap of 0.23 eV. The electrons lie in one valley at Γ.", "Over all their valleys, the conductivity mass is 0.039 mₑ in the ab plane and 0.042 along c, with a harmonic mean of 0.040. The density-of-states mass is 0.033 mₑ, and so the complexity factor is 0.7, which is that mass over the conductivity mass's harmonic mean in all three directions, both unrounded, to the power 3/2. Among the calculated states within 0.1 eV of the edge, the next band lies at least 1.37 eV higher at the same wavevector.", "The least direct gap is only 0.23 eV. Light masses often go nearly as that gap, and then share HSE06's error in it. Their mean at 300 K can be well above the mass at the edge itself.", "Holes at 300 K, from the DFT code's levels in HSE06, with spin–orbit coupling. The sums are on a k-mesh of 54,080 points, which is filled where there are carriers. HSE06's levels were found at 216 distinct points, and give a gap of 0.22 eV. The holes lie in one valley at Γ.", "Over all their valleys, the conductivity mass is 0.40 mₑ in the ab plane and 0.43 along c, with a harmonic mean of 0.41. The density-of-states mass is 0.33 mₑ, and so the complexity factor is 0.7, which is that mass over the conductivity mass's harmonic mean in all three directions, both unrounded, to the power 3/2. Among the calculated states within 0.1 eV of the edge, the next band lies at least 0.05 eV lower at the same wavevector.", "The least direct gap is only 0.22 eV. Light masses often go nearly as that gap, and then share HSE06's error in it. Their mean at 300 K can be well above the mass at the edge itself.", "These values aren't quite converged: between two k-meshes the masses differ by up to 6%, and the complexity factors by up to 8%."], "on_the_method": {"known_error": "We have no test on so narrow a gap, and in our tests on 15 crystals without moments and with gaps over 1 eV, HSE06's electron masses were typically 10% from the measured ones, while holes' are less sure."}}, "run_times": {"this_property": ["HSE06 single point with band energies, 2 runs (8 atoms, 50 k-points): 34 s (bands at 1 k-point) and 45 s (bands at 3 k-points) on 16 vCPUs (AMD EPYC).", "HSE06 single point (8 atoms, 50 k-points): 32 s on 16 vCPUs (AMD EPYC).", "r²SCAN single point with band energies, 2 runs (8 atoms, 36 k-points, bands at 32 k-points): 23 to 25 s each on 4 vCPUs (AMD EPYC).", "r²SCAN+SOC single point with band energies, 2 runs (8 atoms, 36 k-points, bands at 32 k-points): 22 s each on 32 vCPUs (AMD EPYC).", "HSE06+SOC single point with band energies, 39 runs (8 atoms, 36 k-points): from 2.2 min (bands at 3 k-points) to 16 min (bands at 9 k-points) on 32 vCPUs, summing to 3.9 h.", "Together these used 127 vCPU-hours."]}}